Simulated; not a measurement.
{"series": "Exchange of X in WX5 with H2, in the gas", "what_changes": "the ligand X", "about": "These values are gathered from the members' own records, and the series may have further members that aren't given here. A pair of members is compared in the methods that have both. The methods disagree on it if two put it in opposite orders, each by more than any stated margin, and it's otherwise too close to tell if one is within that margin. Signs are counted likewise. A percentage is null where the mean size is within the margin. Agreement between methods doesn't show that they're right.", "quantities": [{"quantity": "the reaction's enthalpy at 298 K, in kJ/mol", "methods_and_checks": ["Single points, in Gaussian bases, on PBE0-D3(BJ) structures, with shared vibrational and spin–orbit terms. CCSD(T) is in a triple-zeta basis, with MP2's correction to quadruple zeta. A member may never have been made. The check that follows covers only the members that are marked as within it. On 30 measured exchange enthalpies (nearly all the mean, per ligand, of replacing all of a centre's halides, methyls or hydrides with HF or water), ωB97M-V is off by a mean of 5 kJ/mol (11%), and passes the marks that were set beforehand."], "members": [{"member": "WF5 (X = F)", "ωB97M-V": 81.4, "PBE0-D3(BJ)": 78.0, "r²SCAN-D4": 96.9, "ωB97M(2)": 83.3, "CCSD(T)": 80.1}, {"member": "WCl5 (X = Cl)", "note": "WCl5 has a degenerate ground state, whose spin–orbit lowering (about 13 kJ/mol to first order) is treated only roughly, and may be missed in part or wholly. Every method shares that error.", "ωB97M-V": 73.1, "PBE0-D3(BJ)": 77.6, "r²SCAN-D4": 89.9, "ωB97M(2)": 80.3, "CCSD(T)": 77.3}, {"member": "WBr5 (X = Br)", "note": "WBr5 has a degenerate ground state, whose spin–orbit lowering (about 14 kJ/mol to first order) is treated only roughly, and may be missed in part or wholly. Every method shares that error.", "ωB97M-V": 67.0, "PBE0-D3(BJ)": 74.4, "r²SCAN-D4": 82.1, "ωB97M(2)": 82.6, "CCSD(T)": 76.6}], "agreement": {"margin": 4.0, "all methods": {"on_each_member's_sign": {"agree": 3, "disagree": 0}, "on_each_pair's_order": {"agree": 0, "disagree": 0, "too_close_to_tell": 3}}, "PBE0-D3(BJ) against ωB97M-V": {"on_each_member's_sign": {"agree": 3, "disagree": 0}, "on_each_pair's_order": {"agree": 0, "disagree": 0, "too_close_to_tell": 3}, "mean_difference": 2.83, "mean_absolute_difference_as_percent_of_the_mean_size": 6.9, "mean_absolute_difference_in_changes_between_members_as_percent_of_their_mean_size": 75.0}, "r²SCAN-D4 against ωB97M-V": {"on_each_member's_sign": {"agree": 3, "disagree": 0}, "on_each_pair's_order": {"agree": 3, "disagree": 0}, "mean_difference": 15.8, "mean_absolute_difference_as_percent_of_the_mean_size": 21.4, "mean_absolute_difference_in_changes_between_members_as_percent_of_their_mean_size": 11.8}, "ωB97M(2) against ωB97M-V": {"on_each_member's_sign": {"agree": 3, "disagree": 0}, "on_each_pair's_order": {"agree": 0, "disagree": 0, "too_close_to_tell": 3}, "mean_difference": 8.23, "mean_absolute_difference_as_percent_of_the_mean_size": 11.2, "mean_absolute_difference_in_changes_between_members_as_percent_of_their_mean_size": 95.1}, "CCSD(T) against ωB97M-V": {"on_each_member's_sign": {"agree": 3, "disagree": 0}, "on_each_pair's_order": {"agree": 0, "disagree": 0, "too_close_to_tell": 3}, "mean_difference": 4.17, "mean_absolute_difference_as_percent_of_the_mean_size": 6.8, "mean_absolute_difference_in_changes_between_members_as_percent_of_their_mean_size": 75.7}}}, {"quantity": "the saddle point's enthalpy over the separate reactants at 298 K, in kJ/mol", "methods_and_checks": ["Single points, in Gaussian bases, on PBE0-D3(BJ) structures, with shared vibrational and spin–orbit terms. CCSD(T) is in a triple-zeta basis, with MP2's correction to quadruple zeta. A member may never have been made. The check that follows covers only the members that are marked as within it. A check on 9 measured activation energies (of β-hydride elimination from alkyls of B, Al and Ga, and of the decay of SiH4, Si2H6 and GeH4) missed its marks, as only 5 gave a saddle in PBE0. With ωB97M-V added for such saddles, 9 of the same cases give one, and ωB97M-V is off by a mean of 10 kJ/mol (6.3%), and most on Si2H6, whose saddle lies under its products. Its changes between like molecules are 83% off, and too few are clear for a verdict. Any complex of the two reactants isn't calculated here. Where a Lewis acid meets a base such as NH3 or H2O, the barrier from their complex can be higher by 100 kJ/mol or more."]}]}